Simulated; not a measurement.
{"formula": "YMn6Sn6", "space_group": "P6/mmm", "property": "Mössbauer parameters", "of": {"nucleus": "119Sn"}, "method": {"name": "r²SCAN", "program": "dft", "known_error": "In our tests its isomer shifts missed 27 measured ones by 0.12 mm/s on average, and its splittings were typically a quarter off, and too large for tin(II)."}, "notes": ["The parameters are for atoms at rest. Velocities are for the γ ray of 23.87 keV. The splitting has the sign of eQVzz, for the excited level's tabulated quadrupole moment Q of −132 mb (Stone, IAEA, INDC(NDS)-0833, 2021). A site's number counts its element's sites in the structure's order.", "The hyperfine field rests on the calculated magnetic order, leaves out its orbital and dipolar parts, and isn't given as a value. At Sb in Pd₂MnSb it was 15% too large (Phys. Rev. C 13, OSTI 7362589).", "The isomer shift is against CaSnO₃ or SnO₂, from the density at the nucleus by a straight line that is fitted to the measured shifts of 27 sites. How well it ranks similar crystals hasn't been tested.", "Spin–orbit coupling is left out, which can move the gradients at and beside Sn. In our tests it moved some heavy elements' by next to nothing, and Bi's in Bi₂Se₃ by over half.", "The gradients are those of the magnetic state, whose order, uneven filling of the orbitals or slight distortion can give a site a gradient or an asymmetry that the structure's symmetry forbids.", "The remaining notes are on the crystal's structure and ground state.", "r²SCAN can give a metal moments that are too large, or that the real one lacks, and can choose the wrong order.", "r²SCAN's large moments on Mn made several metals' volumes over 5% too large in our tests."], "caution": "The crystal's structure or ground state is in some doubt; see the notes after the results.", "values": {"sites": {"Sn1": {"isomer_shift_mm_per_s": 1.76, "quadrupole_splitting_mm_per_s": 0.92, "Vzz_1e21_V_per_m2": -11.1, "asymmetry": 0, "Vzz_axis": "along c", "contact_hyperfine_field_T": null}, "Sn2": {"isomer_shift_mm_per_s": 2.03, "quadrupole_splitting_mm_per_s": 1.49, "Vzz_1e21_V_per_m2": -18.0, "asymmetry": 0, "Vzz_axis": "along c", "contact_hyperfine_field_T": null}, "Sn3": {"isomer_shift_mm_per_s": 2.0, "quadrupole_splitting_mm_per_s": 0.26, "Vzz_1e21_V_per_m2": -3.09, "asymmetry": 0, "Vzz_axis": "along c (along its bonds to Sn and Y)", "contact_hyperfine_field_T": null}}, "mean_isomer_shift_mm_per_s": 1.93}, "structure": {"cell": {"a": 5.682, "c": 9.142}, "sites": [["Y", "1a", 0, 0, 0], ["Mn", "6i", 0.5, 0, 0.247], ["Sn", "2c", "1/3", "2/3", 0], ["Sn", "2d", "1/3", "2/3", 0.5], ["Sn", "2e", 0, 0, 0.3358]], "relaxed_in": "r²SCAN", "starting_structure": "a calculated one from the Materials Project"}, "ground_state": {"method": "r²SCAN", "program": "dft", "energy_above_hull_meV_per_atom": 4, "magnetic_order": "ferromagnetic", "kind_of_order_is_decided_in_this_method": false}, "notes_on_the_results": {"notes": ["At Sn1 the calculation gives a contact hyperfine field of −16.9 T, counted as positive along the crystal's net spin moment.", "At Sn2 the calculation gives a contact hyperfine field of −6.1 T, counted as positive along the crystal's net spin moment.", "At Sn3 the calculation gives a contact hyperfine field of +9.7 T, counted as positive along the crystal's net spin moment.", "By Löwdin's projections, Sn1's valence shell holds 1.45 s and 3.26 p electrons, of which the p orbital along the axis of Vzz holds 1.21 electrons, and the two across it 1.03 each on average; Sn2's valence shell holds 1.56 s and 2.94 p electrons, of which the p orbital along the axis of Vzz holds 1.19 electrons, and the two across it 0.88 each on average; Sn3's valence shell holds 1.54 s and 3.08 p electrons, of which the p orbital along the axis of Vzz holds 1.00 electrons, and the two across it 1.04 each on average. These counts move charge from anions to cations, so they compare only between sites with like neighbours, and to about 0.03 electron. In our tests such counts followed large changes of a gradient, but not always those of about 10%. In a few test crystals an s electron was worth about +3.6 mm/s of shift, and a p electron −0.4.", "The remaining notes are on the crystal's structure and ground state.", "The magnetic order is undecided, since the lowest states are too close to rank with confidence."]}, "run_times": {"this_property": ["r²SCAN single point with electric field gradients, 2 runs (13 atoms, spin-polarised): 25 s (486 k-points) and 33 s (847 k-points) on 16 vCPUs (AMD EPYC).", "r²SCAN single point (13 atoms, 600 k-points, spin-polarised): 37 s on 16 vCPUs (AMD EPYC).", "Together these used 25 vCPU-minutes."]}}